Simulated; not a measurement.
{"formula": "Y2CuZn", "space_group": "P4/mmm", "property": "plasma frequency and Fermi velocity", "method": {"name": "r²SCAN", "program": "The DFT code and BoltzTraP2 26.3.1", "known_error": "In our tests on 28 metals, its plasma frequencies missed the measured ones by 13% in the median and were mostly too high, most of all in the magnets Fe and FeSn, at 1.7 and 2.6 times the measured."}, "notes": ["BoltzTraP2 interpolated the bands from 525 irreducible k-points. The sums over the Fermi surface are at 300 K, without spin–orbit coupling. The plasma frequency is Drude's, unscreened. All electrons are taken to have one mean free path λ, which isn't calculated. Correlations that make electrons heavier are left out."], "caution": "The crystal's structure or ground state is in some doubt; see the notes after the results.", "values": {"plasma_frequency_eV": 4.12, "rms_fermi_velocity_1e5_m_per_s": 4.52, "resistivity_times_mean_free_path_1e-16_ohm_m2": 13.6, "lowest_plasma_frequency_eV": 3.95, "highest_plasma_frequency_eV": 4.21, "resistivity_times_mean_free_path_along_best_axis_1e-16_ohm_m2": 13.3, "resistivity_times_mean_free_path_along_worst_axis_1e-16_ohm_m2": 14.2}, "structure": {"cell": {"a": 3.508, "c": 7.045}, "sites": [["Y", "2g", 0, 0, 0.2422], ["Cu", "1c", 0.5, 0.5, 0], ["Zn", "1d", 0.5, 0.5, 0.5]], "relaxed_in": "r²SCAN", "starting_structure": "a calculated one from the Alexandria database"}, "ground_state": {"method": "r²SCAN", "program": "dft", "energy_above_hull_meV_per_atom": 13, "magnetic_order": "none"}, "notes_on_the_results": {"notes": ["The plasma frequency is 4.21 eV in the ab plane and 3.95 along c, with a root mean square of 4.12. On their own k-mesh, these sums have 0.69 states per eV and atom at the Fermi level.", "The resistivity times λ is 13.3 × 10⁻¹⁶ Ω m² in the ab plane and 14.2 along c, with a harmonic mean of 13.6.", "The remaining notes are on the crystal's structure and ground state.", "Learned potentials relaxed some other structures of this formula and put them higher, and DFT didn't calculate them, so one may still be lower."]}, "run_times": {"this_property": ["r²SCAN single point with band energies, 5 runs (4 atoms, 512 k-points): from 10 s (bands at 105 k-points) to 13 s (bands at 525 k-points) on 4 vCPUs (AMD EPYC), summing to 60 s.", "BoltzTraP2, band interpolation and Boltzmann transport, 3 runs (4 atoms, 4 bands): from 6 s (105 irreducible k-points) to 8 s (224 irreducible k-points) on 4 vCPUs (Intel Xeon), summing to 20 s.", "Together these used 5.3 vCPU-minutes."]}}